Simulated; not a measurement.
{"material": "amorphous Sn₇₇Si₂₃ oxide", "family": "amorphous oxide semiconductors", "design": {"base": "Sn", "second": "Si", "second_percent": 23, "third": null, "third_percent": 0, "fourth": null, "fourth_percent": 0}, "nominal_atomic_percent": {"O": 66.67, "Si": 7.67, "Sn": 25.67}, "method": "One cell of this glass, which learned potentials quenched from the melt and DFT then relaxed. One cell's values scatter about the glass's. Springs kept the hot anions from pairing. So fast a quench leaves more disorder than a real glass has, and the composition may really crystallise or unmix. VASP then calculated the cells in r²SCAN+rVV10 at one k-point, without spin. A cell counts as relaxed if no force is over 0.15 eV/Å. A learned potential proposes how the ions follow a strain or a field, and directions in which it slides are pinned. That can leave one cell's modulus a fifth too high. The moduli are Voigt's averages, an upper bound. Neighbours are counted within 1.32 times the cation's usual distance to its three nearest anions, and their means are over the cations. The mean bond length averages each kind of bond's median. The formation energy is from the elements' crystals and molecules, whose runs had their own cutoff and k-meshes, with no correction. The electrons' responses are plain r²SCAN's. ε∞ is from our DFT code, by perturbation theory on a 3×3×3 mesh, with the cells as VASP had relaxed them. The ions' part of κ is VASP's, with Born charges from a finite field at one k-point. The spectrum is VASP's, of independent electrons on a 3×3×3 mesh, with the empty bands raised by HSE06's shift. Tauc's line is fitted where α is 30,000 to 200,000 per cm, and no gap is given where it ends well below the cells' lowest transitions. The index is at 633 nm, from our DFT code's ε∞, with that spectrum's dispersion.", "check_against_measurements": {"summary": "Against measurements on dense films and bulk glasses of oxides and oxynitrides, this method's mean error, and its root-mean-square error in a change, were: density 1% low and 5% (45 cases); Young's modulus 18% low and 21% (29 cases); index 1% high and 3% (34 cases); dielectric constant κ 3% low and 37% (76 cases); Tauc gap 13% low and 23% (31 cases, and 1 with no value). Over amorphous materials of all sorts, they were 1% high and 2% for 50 bond lengths, and 1% high and 13% for 53 coordination numbers. No formation energy or thermal conductivity was compared. Those cases had ε∞ from VASP's finite field at one k-point, so the index and κ with our DFT code's ε∞ haven't been compared with measurements.", "properties": {"density": {"bar": "met", "least_change_taken_as_resolved": "12%"}, "Young's modulus": {"bar": "missed, with an error in a change of 21% (23% among films), against a bar of 11% and 64% for predicting no change", "least_change_taken_as_resolved": "26%"}, "refractive index": {"bar": "missed, with an error in a change of 4.1% among films, against a bar of 3.5% and 19% for predicting no change", "least_change_taken_as_resolved": "7%"}, "dielectric constant κ": {"bar": "missed, with an error in a change of 37% (45% among films), against a bar of 15% and 90% for predicting no change", "least_change_taken_as_resolved": "57%"}, "mean bond length": {"bar": "missed, with an error in a change of 2.7% among films, against a bar of 2% and 22% for predicting no change", "least_change_taken_as_resolved": "4%"}, "mean coordination number": {"bar": "missed, with an error in a change of 13% (15% among films), against a bar of 10% and 69% for predicting no change", "least_change_taken_as_resolved": "17%"}}}, "atoms_in_the_cell": {"O": 68, "Si": 8, "Sn": 26}, "density_g_per_cm3": 5.263, "youngs_modulus_gpa": 95.95, "mean_coordination": 5.294, "mean_bond_length_angstrom": 1.984, "formation_energy_ev_per_atom": -1.942, "refractive_index": 1.935, "tauc_gap_ev": 2.719, "bulk_modulus_gpa": 67.661, "shear_modulus_gpa": 37.965, "electronic_dielectric_constant": 3.594, "hse06_gap_between_levels_at_gamma_ev": 2.53, "failures": ["It gave no ions' response. That needs the Born charges from VASP's finite field. Its Born charges missed their sum rule by over 0.1 e an atom, as a stalled run's can, and it is left out."], "structure_from_the_learned_potential": {"cubic_cell_side_angstrom": 11.168, "positions_angstrom": {"O": [[8.654, 5.041, 4.939], [2.551, 5.527, 5.064], [1.758, 3.052, 5.971], [3.924, 4.523, 7.134], [11.041, 6.029, 4.8], [2.209, 4.826, 0.653], [6.986, 8.808, 9.107], [9.715, 5.324, 2.552], [6.207, 9.085, 0.899], [4.393, 9.031, 9.781], [3.924, 9.494, 2.308], [0.663, 7.296, 1.776], [4.013, 1.553, 2.313], [4.848, 4.279, 0.791], [8.496, 0.998, 5.203], [7.848, 7.074, 6.849], [3.475, 2.218, 10.445], [2.899, 0.91, 7.41], [10.757, 6.224, 10.74], [3.241, 8.626, 5.362], [5.214, 10.438, 7.847], [0.609, 0.003, 6.508], [5.754, 6.853, 10.746], [8.498, 9.873, 6.119], [10.25, 11.078, 0.164], [5.456, 2.213, 8.332], [0.895, 1.625, 9.494], [5.041, 7.614, 7.693], [6.436, 4.789, 8.075], [3.411, 10.948, 4.559], [6.011, 9.193, 5.78], [0.972, 3.997, 2.814], [10.965, 3.798, 0.112], [10.508, 2.961, 4.441], [6.523, 3.174, 10.604], [9.372, 1.89, 2.25], [8.939, 2.68, 9.699], [5.609, 0.701, 10.372], [3.909, 6.712, 1.65], [2.819, 10.81, 9.983], [10.306, 2.125, 7.175], [9.951, 10.665, 8.65], [2.512, 8.01, 10.713], [1.767, 3.883, 8.729], [4.881, 6.272, 4.988], [3.897, 5.09, 9.675], [3.587, 4.606, 2.94], [5.52, 1.512, 5.764], [2.339, 6.349, 7.832], [9.049, 7.532, 4.018], [9.86, 5.005, 8.003], [8.304, 9.993, 2.247], [8.01, 0.04, 10.527], [7.957, 5.672, 10.158], [9.421, 8.771, 10.488], [6.5, 1.337, 1.695], [7.531, 3.361, 6.397], [8.106, 7.47, 1.359], [0.83, 9.456, 9.834], [1.107, 0.768, 3.58], [1.578, 10.189, 1.224], [6.109, 11.01, 3.983], [6.539, 8.316, 3.449], [1.316, 1.778, 0.986], [4.693, 3.603, 4.848], [6.963, 3.11, 3.532], [7.717, 0.663, 7.716], [2.567, 9.112, 7.892]], "Si": [[5.484, 8.92, 8.511], [2.593, 9.202, 9.521], [3.64, 5.154, 1.437], [9.621, 6.024, 4.006], [9.395, 10.38, 10.09], [2.978, 4.955, 8.37], [3.984, 5.015, 4.438], [7.335, 8.706, 2.046]], "Sn": [[8.291, 0.548, 1.344], [4.196, 0.757, 8.958], [5.864, 4.99, 10.024], [1.071, 1.958, 7.444], [8.535, 2.928, 4.648], [6.773, 11.131, 6.054], [2.627, 11.131, 2.623], [0.879, 4.369, 4.867], [3.626, 6.981, 6.461], [5.085, 2.2, 0.539], [7.655, 7.639, 10.595], [1.695, 3.183, 10.647], [9.628, 4.535, 9.898], [8.175, 5.183, 7.028], [0.107, 2.157, 2.664], [0.2, 5.384, 1.436], [1.013, 0.161, 10.873], [7.249, 1.705, 9.353], [5.501, 3.367, 6.72], [5.54, 1.771, 3.7], [0.369, 8.043, 11.164], [4.42, 8.206, 0.53], [9.646, 0.29, 6.844], [2.434, 10.358, 6.295], [4.831, 9.39, 4.115], [7.731, 8.206, 5.293]]}}, "structure_relaxed_by_dft": {"cubic_cell_side_angstrom": 11.154, "positions_angstrom": {"O": [[8.64, 5.039, 4.935], [2.554, 5.536, 5.061], [1.749, 3.047, 5.97], [3.899, 4.478, 7.13], [11.029, 6.032, 4.798], [2.212, 4.827, 0.661], [6.98, 8.802, 9.095], [9.714, 5.317, 2.546], [6.202, 9.079, 0.89], [4.383, 9.031, 9.763], [3.918, 9.494, 2.291], [0.661, 7.3, 1.789], [4.006, 1.553, 2.31], [4.851, 4.265, 0.798], [8.479, 0.99, 5.185], [7.829, 7.065, 6.84], [3.475, 2.216, 10.44], [2.888, 0.913, 7.404], [10.763, 6.225, 10.716], [3.227, 8.619, 5.342], [5.207, 10.431, 7.825], [0.6, 11.15, 6.483], [5.744, 6.848, 10.725], [8.489, 9.845, 6.1], [10.238, 11.05, 0.169], [5.457, 2.205, 8.327], [0.889, 1.626, 9.486], [5.032, 7.6, 7.689], [6.412, 4.796, 8.062], [3.408, 10.946, 4.549], [5.99, 9.18, 5.774], [0.992, 3.998, 2.82], [10.959, 3.793, 0.119], [10.5, 2.964, 4.439], [6.519, 3.167, 10.586], [9.368, 1.877, 2.254], [8.936, 2.688, 9.685], [5.6, 0.686, 10.369], [3.92, 6.71, 1.655], [2.81, 10.801, 9.971], [10.277, 2.119, 7.163], [9.943, 10.655, 8.634], [2.508, 7.994, 10.698], [1.742, 3.891, 8.731], [4.893, 6.273, 5.0], [3.89, 5.069, 9.668], [3.593, 4.605, 2.946], [5.506, 1.5, 5.77], [2.334, 6.347, 7.821], [9.034, 7.531, 4.012], [9.853, 5.009, 7.983], [8.3, 9.969, 2.257], [8.002, 0.046, 10.514], [7.954, 5.665, 10.133], [9.406, 8.759, 10.477], [6.505, 1.337, 1.696], [7.523, 3.348, 6.4], [8.093, 7.444, 1.349], [0.828, 9.436, 9.809], [1.109, 0.768, 3.58], [1.563, 10.171, 1.224], [6.099, 10.996, 3.971], [6.519, 8.29, 3.436], [1.318, 1.775, 0.991], [4.699, 3.601, 4.846], [6.955, 3.107, 3.534], [7.713, 0.659, 7.705], [2.563, 9.112, 7.868]], "Si": [[5.477, 8.916, 8.496], [2.587, 9.19, 9.502], [3.647, 5.149, 1.444], [9.607, 6.022, 4.0], [9.379, 10.365, 10.07], [2.965, 4.947, 8.361], [3.994, 5.018, 4.442], [7.326, 8.685, 2.041]], "Sn": [[8.289, 0.535, 1.35], [4.193, 0.754, 8.95], [5.855, 4.981, 10.019], [1.055, 1.957, 7.443], [8.528, 2.923, 4.649], [6.762, 11.112, 6.051], [2.623, 11.127, 2.61], [0.881, 4.374, 4.87], [3.616, 6.988, 6.454], [5.09, 2.19, 0.54], [7.643, 7.63, 10.576], [1.705, 3.18, 10.642], [9.634, 4.538, 9.88], [8.155, 5.177, 7.024], [0.112, 2.163, 2.669], [0.218, 5.38, 1.439], [1.006, 0.161, 10.855], [7.251, 1.697, 9.342], [5.494, 3.355, 6.72], [5.525, 1.775, 3.709], [0.369, 8.048, 0.01], [4.413, 8.203, 0.523], [9.635, 0.275, 6.819], [2.43, 10.358, 6.281], [4.823, 9.378, 4.1], [7.707, 8.191, 5.284]]}}, "run_times": ["r²SCAN response to a field in our DFT code, 4 runs (99 to 102 atoms): 28 to 37 s each on one H100."]}